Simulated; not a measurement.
{"formula": "Mg4CuAu", "space_group": "I422", "property": "relaxed structure and formation energy", "method": {"name": "r²SCAN", "program": "our DFT code", "known_error": "On alloys and other crystals with few anions or none in our tests, it missed measured formation enthalpies by 0.05 eV per atom and volumes by 1.5% on average. Its competing phases and elements may have used any of our builds. Put on one zero, their energies agreed within 0.13 meV per atom in nine of ten, but about one magnetic run in fifty ended in another state."}, "notes": ["A learned potential took the relaxation's first steps, and DFT finished it. No distortion of lower symmetry was looked for, except any that an order of spins or orbitals brings, so the crystal may be unstable against one.", "The values with spin–orbit coupling rest on a further run, with no atom moved. All the others leave it out. In our tests on six compounds, our DFT code and VASP differed by 0.01 eV per atom on average in the coupling's effect on the formation energy.", "The hull is built from a list of measured and predicted phases of these elements, in the same method. Most of those were relaxed by a learned potential and then loosely by DFT, which in a few left the potential's cell as it was.", "In our tests the cohesive energies of 22 transition metals missed by 0.4 eV per atom on average, and a compound carries its elements' errors in proportion.", "The states at the Fermi level are averaged over about 0.1 eV.", "The formation energy is relative to hcp Mg, fcc Cu and fcc Au.", "Our list of phases has no other structure of this formula, so none was compared."], "values": {"formation_energy_eV_per_atom": -0.287, "energy_above_hull_meV_per_atom": 39, "cohesive_energy_eV_per_atom": 2.65, "band_gap_eV": 0.0, "states_at_fermi_level_per_eV_per_atom": 0.34, "unenhanced_sommerfeld_coefficient_mJ_per_K2_per_mol_of_atoms": 0.8, "density_g_per_cm3": 5.25, "volume_Å3_per_atom": 18.85, "magnetic_order": "none", "formation_energy_with_spin_orbit_eV_per_atom": -0.298, "band_gap_with_spin_orbit_eV": 0.0, "states_at_fermi_level_with_spin_orbit_per_eV_per_atom": 0.34, "dimensions_of_bonding": 3, "is_polar": false, "nearest_neighbours_Å": {"Cu–Au": 2.66, "Mg–Cu": 2.77}, "neighbours": {"Mg": "2 Cu at 2.77 Å, 2 Au at 2.77 Å and 11 Mg at 3.07 to 3.44 Å", "Cu": "2 Au at 2.66 Å and 8 Mg at 2.77 Å", "Au": "2 Cu at 2.66 Å and 8 Mg at 2.77 Å"}, "lowest_mixture_of_other_formulas": [{"formula": "Mg3Au", "space_group": "P6_3cm", "share_of_atoms": 0.667, "formation_energy_eV_per_atom": -0.434, "structure_is_from": "the Materials Project"}, {"formula": "MgCu2", "space_group": "Fd-3m", "share_of_atoms": 0.167, "formation_energy_eV_per_atom": -0.126, "structure_is_from": "the Materials Project"}, {"formula": "Mg2Cu", "space_group": "Fddd", "share_of_atoms": 0.167, "formation_energy_eV_per_atom": -0.095, "structure_is_from": "the Materials Project"}], "energy_above_that_mixture_meV_per_atom": 39}, "structure": {"cell": {"a": 6.516, "c": 5.328}, "sites": [["Mg", "8j", 0.3324, 0.8324, 0.25], ["Cu", "2a", 0, 0, 0], ["Au", "2b", 0, 0, 0.5]], "relaxed_in": "r²SCAN", "before_relaxation": {"source": "a calculated one from the Alexandria database", "space_group": "I422", "cell": {"a": 6.588, "c": 5.354}, "sites": [["Mg", "8j", 0.3337, 0.8337, 0.25], ["Cu", "2a", 0, 0, 0], ["Au", "2b", 0, 0, 0.5]]}}, "notes_on_the_results": {"notes": ["No lower state came from starting with parallel spins."]}, "run_times": {"relaxation_and_ground_state": ["The learned potential PET-MAD, first guess at the structure, which DFT may not use (6 atoms): 12 s on 4 vCPUs (AMD EPYC).", "Our DFT code, r²SCAN single point, 5 runs (6 atoms): from 8 s (7×7×7 k-mesh, light settings) to 15 s (7×7×7 k-mesh, spin-polarised, light settings) on 4 vCPUs (AMD EPYC), summing to 59 s.", "Our DFT code, r²SCAN relaxation (6 atoms, 7×7×7 k-mesh, 5 steps): 16 s on 4 vCPUs (AMD EPYC).", "Our DFT code, r²SCAN relaxation (6 atoms, 768 k-points, 4 steps): 9 s on 16 vCPUs (AMD EPYC).", "Our DFT code, r²SCAN single point with band energies (6 atoms, 360 k-points, bands at 216 k-points): 26 s on 4 vCPUs (AMD EPYC).", "Our DFT code, r²SCAN single point with density of states (6 atoms, 192 k-points, 1,536-point k-mesh for the density of states): 18 s on 4 vCPUs (AMD EPYC).", "Our DFT code, r²SCAN+SOC single point with density of states (6 atoms, 192 k-points, 1,536-point k-mesh for the density of states): 14 s on 16 vCPUs (AMD EPYC).", "Together these used 15 vCPU-minutes."]}}